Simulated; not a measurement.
{"formula": "CsIO3", "space_group": "R3m", "property": "the band gap in LAK, TASK, mTASK or HLE17, semilocal stand-ins for a hybrid", "method": {"name": "a meta-GGA made for gaps, starting from the crystal as relaxed in r²SCAN", "program": "VASP 6.6.1", "settings": {"functional": "TASK"}, "run_in": "TASK", "in_general": "Each meta-GGA is self-consistent on the ground state's structure and magnetic order, without spin–orbit coupling. Against measured gaps, our mean signed errors for s–p semiconductors and for insulators over 4.5 eV were: TASK +0.1 and −0.5 eV, mTASK +0.4 and +0.5, LAK −0.2 and −2.4, HLE17 −0.3 and −1.7, and r²SCAN −0.6 and −2.5. All were low for oxides with empty d shells, and TASK averaged −0.7 in oxides and fluorides. VASP gives the levels, and our own scripts find the band edges. Any check in GPAW calls Libxc through a wrapper of our own for LAK and HLE17, and makes some of its PAW files afresh."}, "values": {"band_gap_in_TASK_in_eV": 4.13, "excess_of_the_least_direct_gap_over_the_band_gap_in_TASK_in_eV": 0}, "structure": {"cell": {"a": 6.632, "c": 8.122}, "sites": [["Cs", "3a", 0, 0, 0], ["I", "3a", 0, 0, 0.4823], ["O", "9b", 0.1399, 0.8601, 0.3787]], "relaxed_in": "r²SCAN", "starting_structure": "a calculated one from the Open Quantum Materials Database"}, "notes_on_the_results": {"notes": ["Band gap in TASK, by VASP, on the structure that r²SCAN gave: 4.13 eV, direct, at the zone-boundary point k = (0, 1, 0.5). Here k is in the reciprocal axes of the conventional cell.", "Band gap in r²SCAN itself, by our DFT code in the ground state: 3.51 eV, direct, at the zone-boundary point k = (0, 1, 0.5)."]}, "run_times": {"this_calculation": ["VASP, TASK ground state and band-edge search (5 atoms, 108 k-points): 55 s on 16 vCPUs (AMD EPYC)."]}}